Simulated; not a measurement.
{"formula": "FeAl2", "space_group": "Fddd", "property": "infrared spectrum", "method": {"name": "r²SCAN, from the harmonic vibrations at Γ and the Born charges, with those charges from Berry phases, and with the electronic permittivity in HSE06", "program": "dft", "known_error": "In our tests of r²SCAN on 200 measured infrared and Raman lines of 41 crystals, half of the frequencies were within 1.6% and nine in ten within 7%, soft ones worst, but no intensity was compared with a measurement; none of those tests was on a magnet."}, "notes": ["In our tests HSE06's electronic permittivity was 5% below the measured one in MnO, and 7 to 25% below PBEsol+U's in four oxides.", "The lines are at their harmonic, transverse frequencies. Stability away from Γ wasn't calculated. Intensities are areas, averaged over directions and for a mole of the formula as it's written. A relative one has the largest as 100, and is null where symmetry forbids the line. Brackets give the direction of the field that is absorbed. Only the main shares of the kinetic energy are given.", "The remaining notes are on the crystal's structure and ground state.", "r²SCAN puts the magnetic metals Cr, Fe and Co too low in energy beside many of their compounds, so one that has been made can seem unstable, most of all where that element is among its competing phases.", "In an intermetallic compound, boride, carbide or silicide of a transition metal, the gap in r²SCAN can be too wide as well as too narrow.", "r²SCAN can choose the wrong magnetic order, or give one to a crystal that really has none."], "values": {"infrared_active_lines": 5, "strongest_line_cm-1": 264, "its_intensity_km_per_mol": 1216, "total_intensity_km_per_mol": 3482, "highest_polar_longitudinal_frequency_cm-1": 413, "lines": [{"frequency_cm-1": 133, "symmetry": "B3u (∥ a)", "relative_intensity": 32, "raman_active": false, "kinetic_energy": "Al 81%, Fe 19%"}, {"frequency_cm-1": 185, "symmetry": "B3g", "relative_intensity": null, "raman_active": true, "kinetic_energy": "Al 51%, Fe 49%"}, {"frequency_cm-1": 191, "symmetry": "B2g", "relative_intensity": null, "raman_active": true, "kinetic_energy": "Al 68%, Fe 32%"}, {"frequency_cm-1": 239, "symmetry": "B1g", "relative_intensity": null, "raman_active": true, "kinetic_energy": "Fe 89%"}, {"frequency_cm-1": 247, "symmetry": "B3g", "relative_intensity": null, "raman_active": true, "kinetic_energy": "Fe 51%, Al 49%"}, {"frequency_cm-1": 262, "symmetry": "B2g", "relative_intensity": null, "raman_active": true, "kinetic_energy": "Fe 68%, Al 32%"}, {"frequency_cm-1": 264, "symmetry": "B2u (∥ b)", "relative_intensity": 100, "raman_active": false, "kinetic_energy": "Al 51%, Fe 49%"}, {"frequency_cm-1": 293, "symmetry": "B3u (∥ a)", "relative_intensity": 78, "raman_active": false, "kinetic_energy": "Al 70%, Fe 30%"}, {"frequency_cm-1": 297, "symmetry": "B1u (∥ c)", "relative_intensity": 63, "raman_active": false, "kinetic_energy": "Al 57%, Fe 43%"}, {"frequency_cm-1": 348, "symmetry": "Ag", "relative_intensity": null, "raman_active": true, "kinetic_energy": "Al 100%"}, {"frequency_cm-1": 357, "symmetry": "Au", "relative_intensity": null, "raman_active": false, "kinetic_energy": "Al 100%"}, {"frequency_cm-1": 385, "symmetry": "B1g", "relative_intensity": null, "raman_active": true, "kinetic_energy": "Al 89%"}, {"frequency_cm-1": 402, "symmetry": "B1u (∥ c)", "relative_intensity": 14, "raman_active": false, "kinetic_energy": "Al 94%"}, {"frequency_cm-1": 429, "symmetry": "B3g", "relative_intensity": null, "raman_active": true, "kinetic_energy": "Al 100%"}, {"frequency_cm-1": 494, "symmetry": "B1g", "relative_intensity": null, "raman_active": true, "kinetic_energy": "Al 100%"}]}, "structure": {"origin_choice": 2, "cell": {"a": 4.653, "b": 7.807, "c": 8.612}, "sites": [["Fe", "8a", 0.125, 0.125, 0.125], ["Al", "16f", 0.125, 0.4511, 0.125]], "relaxed_in": "r²SCAN", "starting_structure": "a calculated one from the Alexandria database"}, "ground_state": {"method": "r²SCAN", "program": "dft", "energy_above_hull_meV_per_atom": 31, "magnetic_order": "antiferromagnetic"}, "notes_on_the_results": {"notes": ["By symmetry, the optical modes are Ag + 3B1g + 2B2g + 3B3g, seen in Raman spectra alone; 2B1u + B2u + 2B3u, seen in infrared spectra alone; and Au, seen in neither.", "The Born charges, as means over directions and each element's atoms, are −5.68 for Fe and 2.84 for Al.", "The remaining notes are on the crystal's structure and ground state.", "The crystal lies 31 meV per atom above another structure of this formula, one built by analogy with a form of RuAl₂, in space group I4/mmm."]}, "run_times": {"this_property": ["r²SCAN finite-difference Γ-point phonons with their ground state (6 atoms, 8×8×8 k-mesh, spin-polarised): 3.7 min on 16 vCPUs (AMD EPYC).", "r²SCAN single point with Berry-phase polarisation, 4 runs (6 atoms, 8×8×8 k-mesh, spin-polarised): 74 s to 1.9 min each on 4 vCPUs (AMD EPYC), summing to 6.7 min.", "r²SCAN single point with Berry-phase polarisation, 3 runs (6 atoms, 8×8×8 k-mesh, spin-polarised): 50 to 87 s each on 16 vCPUs (AMD EPYC), summing to 3.2 min.", "HSE06 single point (6 atoms, 5×5×5 k-mesh, spin-polarised): 33 s on 16 vCPUs (AMD EPYC).", "HSE06 DFPT permittivity and Born charges with their ground state (6 atoms, 5×5×5 k-mesh, 1,440-point k-mesh for the field's response in a reduced basis, 3,584-point k-mesh for the sum of the electric susceptibility, 3×3×3 k-mesh for the exact exchange in that response, spin-polarised): 45 min on 16 vCPUs (AMD EPYC).", "Together these used 14 vCPU-hours."]}}